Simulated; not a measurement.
{"formula": "ZrS2", "space_group": "R-3m", "property": "Seebeck coefficient against doping and temperature", "of": {"carriers": "electrons"}, "method": {"name": "Boltzmann equation at a constant relaxation time, on r²SCAN's bands with spin–orbit coupling and without rVV10", "program": "The DFT code and BoltzTraP2 26.3.1", "known_error": "In our only tests with gaps over 1 eV in r²SCAN, on three oxides and TiCoSb, whose gaps reach 2.2 eV, it fell short of all 14 measured coefficients, typically by a third. Our checks add no k-points between the lines that a note describes, so a value can occasionally be off by several times what they show, above all where many bands cross near an edge, as in a supercell."}, "notes": ["Each mass is that of one parabolic band with as many electrons and the same conductivity or Seebeck coefficient. Those are of the electrons alone, and count the undoped crystal's own among them.", "The values without an axis are for grains of all orientations side by side.", "While one sign of carrier conducts, the coefficient depends on how the relaxation time changes with energy, and not on its length. The second set of values has scattering in proportion to the density of states, which in doped crystals missed measurements by more, nearly always falling short, and sometimes had the wrong sign.", "Doping only moves the Fermi level in the static crystal's bands, which is crude at 10²¹ per cm³. Phonon drag and polarons are left out, and whether the crystal can be so doped or so heated isn't calculated.", "The remaining notes are on the crystal's structure and ground state.", "The gap in r²SCAN+rVV10 is typically 20 to 30% too narrow, by our tests."], "caution": "Some of these results are doubtful; see the notes after them.", "structure": {"cell": {"a": 3.676, "c": 35.553}, "sites": [["Zr", "6c", 0, 0, 0.0824], ["S", "6c", 0, 0, 0.2104], ["S", "6c", 0, 0, 0.3752]], "relaxed_in": "r²SCAN+rVV10", "starting_structure": "a calculated one from the Alexandria database"}, "values": {"net_doping_per_cm3": [1e+18, 1e+19, 1e+20, 1e+21], "seebeck_coefficient_microvolt_per_K": {"300 K": [-567, -370, -185, -53], "600 K": [-662, -464, -270, -106], "900 K": [-643, -521, -326, -151]}, "seebeck_coefficient_with_scattering_by_density_of_states_microvolt_per_K": {"300 K": [-513, -316, -135, -39], "600 K": [-607, -409, -218, -66], "900 K": [-583, -462, -269, -96]}, "seebeck_coefficient_by_axis_microvolt_per_K": {"a": {"300 K": [-571, -374, -189, -57], "600 K": [-668, -471, -277, -110], "900 K": [-689, -528, -332, -155]}, "c": {"300 K": [-545, -348, -158, -11], "600 K": [-613, -415, -218, -45], "900 K": [-284, -452, -260, -79]}}, "conductivity_over_relaxation_time_1e18_per_ohm_m_s": {"300 K": [0.044, 0.44, 4.2, 35], "600 K": [0.039, 0.39, 3.9, 34], "900 K": [0.04, 0.36, 3.6, 33]}, "conductivity_over_relaxation_time_by_axis_1e18_per_ohm_m_s": {"a": {"300 K": [0.055, 0.55, 5.4, 49], "600 K": [0.052, 0.52, 5.2, 48], "900 K": [0.053, 0.49, 4.9, 46]}, "c": {"300 K": [0.021, 0.2, 1.9, 7.3], "600 K": [0.014, 0.14, 1.3, 6.5], "900 K": [0.014, 0.098, 0.92, 5.6]}}, "undoped_seebeck_coefficient_microvolt_per_K": {"600 K": -160, "900 K": -106}, "undoped_seebeck_coefficient_with_scattering_by_density_of_states_microvolt_per_K": {"600 K": -158, "900 K": -58}, "undoped_seebeck_coefficient_by_axis_microvolt_per_K": {"a": {"600 K": -670, "900 K": -412}, "c": {"600 K": 718, "900 K": 543}}, "undoped_conductivity_over_relaxation_time_1e18_per_ohm_m_s": {"600 K": 0.00025, "900 K": 0.016}, "undoped_conductivity_over_relaxation_time_by_axis_1e18_per_ohm_m_s": {"a": {"600 K": 0.00024, "900 K": 0.017}, "c": {"600 K": 0.00027, "900 K": 0.016}}, "undoped_carriers_of_each_sign_per_cm3": {"600 K": 3600000000000000.0, "900 K": 2.5e+17}, "fermi_level_above_the_conduction_band_bottom_eV": {"300 K": [-0.1, -0.04, 0.03, 0.18], "600 K": [-0.27, -0.15, -0.02, 0.17], "900 K": [-0.45, -0.28, -0.09, 0.14]}, "conductivity_mass_in_electron_masses": {"300 K": [0.64, 0.65, 0.66, 0.8], "600 K": [0.72, 0.72, 0.73, 0.82], "900 K": [0.78, 0.78, 0.79, 0.86]}, "seebeck_mass_in_electron_masses": {"300 K": [1.8, 1.8, 1.8, 1.8], "600 K": [1.8, 1.8, 1.9, 1.9], "900 K": [1.9, 1.9, 1.9, 2.0]}, "highest_power_factor_over_relaxation_time_1e10_W_per_m_K2_s": {"300 K": 16, "600 K": 40, "900 K": 74}, "doping_at_that_power_factor_per_cm3": {"300 K": 2e+20, "600 K": 5e+20, "900 K": 1e+21}, "seebeck_coefficient_at_that_power_factor_microvolt_per_K": {"300 K": -133, "600 K": -143, "900 K": -151}, "gap_of_these_bands_eV": 1.14}, "ground_state": {"method": "r²SCAN+rVV10", "program": "dft", "energy_above_hull_meV_per_atom": 0, "magnetic_order": "none"}, "notes_on_the_results": {"notes": ["The undoped crystal's own electrons and holes change the coefficient by 10 μV/K or more up to 10¹⁸ per cm³ at 900 K, and the second set's often at heavier doping and lower temperature too. Those values hang on the gap, and on giving electrons and holes the same relaxation time. r²SCAN usually makes a gap too narrow. HSE06 gives these bands a gap of 1.62 eV.", "The bands have a gap of 1.14 eV, against a gap of 1.15 eV without spin–orbit coupling.", "Within 0.3 eV of their bottom, the conduction bands have minima at the zone-boundary point k = (0.5, 0, 0.5) (3 valleys) and at the zone-boundary point k = (0, 0.5, 1) (3 valleys, 0.28 eV higher). Here k is in the reciprocal axes of the conventional cell. Valleys with a barrier of under 15 meV between them count as one. Where two bands cross, the interpolation can make the crossing look like a valley.", "The sums count the calculated bands' states within 1.2 eV of the band edges, with BoltzTraP2's limit on the Fermi function's argument (fd._FD_XMAX) set to 60. For the second set, our script finds the mean squared velocity at each energy in bins of 0.005 meV, on up to eight randomly shifted k-meshes.", "BoltzTraP2 interpolated the bands from 1,033 k-points that symmetry leaves distinct, and misses further points near the edges by about 1 meV. The crystal's lattice planes lie up to 11.9 Å apart, so each k-point near a band edge was put on a line of 16 across the zone, at right angles to those planes. As a check, the sums were repeated with lines of half as many, and with a Fourier series that is smoother from one line to the next, each time with other random shifts. That changes the given tables of Seebeck coefficients and conductivities by 2% or less, with a coefficient's size taken as at least 86 μV/K and at most 500.", "The undoped values hang on the gap, and the coefficient above all on the assumption that electrons and holes have the same relaxation time. At 600 K they hold only for a perfect crystal, since a real one's defects can outnumber so few carriers. At 300 K so few carriers cross the gap that they aren't given.", "The highest power factor is sought among the dopings of 10¹⁷ to 10²¹ per cm³ that give the coefficient the carriers' own sign, and leave the Fermi level within 0.5 eV of the gap. At 900 K it is still rising at one of those limits."]}, "run_times": {"this_property": ["r²SCAN single point, 2 runs (6 atoms): 6 s (100 k-points) and 7 s (338 k-points) on 4 vCPUs (AMD EPYC).", "r²SCAN single point with band energies, 3 runs (6 atoms, 100 k-points): from 5 s (bands at 8 k-points) to 9 s (bands at 61 k-points) on 4 vCPUs (AMD EPYC), summing to 20 s.", "r²SCAN+SOC single point with band energies, 3 runs (6 atoms, 100 k-points): from 4 s (bands at 42 k-points) to 11 s (bands at 141 k-points) on 16 vCPUs (AMD EPYC), summing to 24 s.", "r²SCAN+SOC single point with band energies, 4 runs (6 atoms, 100 k-points): from 71 s (bands at 200 k-points) to 2.2 min (bands at 201 k-points) on 4 vCPUs (Intel Xeon), summing to 7.0 min.", "BoltzTraP2, band interpolation and Boltzmann transport, 3 runs (6 atoms, 10 bands): from 18 s (525 irreducible k-points) to 35 s (1,033 irreducible k-points) on 4 vCPUs (AMD EPYC), summing to 78 s.", "BoltzTraP2, band interpolation and search for valleys (6 atoms, 10 bands, 236 irreducible k-points): 8 s on 4 vCPUs (Intel Xeon).", "Together these used 42 vCPU-minutes."]}}